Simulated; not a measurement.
{"formula": "Ca2PtGe2", "space_group": "P4/mbm", "property": "electric field gradients and quadrupole couplings", "method": {"name": "r²SCAN", "program": "dft", "known_error": "These runs use's own PAW data, which differ from the ground state's."}, "notes": ["The gradients are for atoms at rest. Vzz is the tensor's principal value of largest size. A coupling is the size of eQVzz/h, for the isotope's tabulated quadrupole moment Q (Stone, IAEA, INDC(NDS)-0833, 2021).", "Spin–orbit coupling is left out, which can move the gradients at and beside Pt. In our tests it moved some heavy elements' by next to nothing, and Bi's in Bi₂Se₃ by over half.", "We haven't compared a gradient at Pt with measurement, so the known error doesn't cover it."], "caution": "Some of these results are doubtful; see the notes after them.", "values": {"sites": {"Ca": {"Vzz_1e21_V_per_m2": 1.45, "asymmetry": 0.9, "isotope": "43Ca", "quadrupole_coupling_size_MHz": 1.43, "highest_NQR_line_MHz": 0.279}, "Pt": {"Vzz_1e21_V_per_m2": 13.0, "asymmetry": 0.0, "Vzz_axis": "along c"}, "Ge": {"Vzz_1e21_V_per_m2": -12.3, "asymmetry": 0.52, "isotope": "73Ge", "quadrupole_coupling_size_MHz": 58.5, "highest_NQR_line_MHz": 9.53}}}, "structure": {"cell": {"a": 6.707, "c": 4.628}, "sites": [["Ca", "4g", 0.1714, 0.6714, 0], ["Pt", "2b", 0, 0, 0.5], ["Ge", "4h", 0.3635, 0.8635, 0.5]], "relaxed_in": "r²SCAN", "starting_structure": "a calculated one from the Alexandria database"}, "ground_state": {"method": "r²SCAN", "program": "dft", "energy_above_hull_meV_per_atom": 63, "magnetic_order": "none"}, "notes_on_the_results": {"notes": ["By Löwdin's projections in the DFT code, Pt's d orbitals hold 9.01 electrons, and dxy + dx²−y² − (dxz + dyz)/2 − dz² is −0.31, with z along the axis of Vzz. These counts move charge from anions to cations, so they compare only between sites with like neighbours, and to about 0.03 electron. A positive imbalance makes Vzz more positive, but uneven p orbitals, which aren't counted, often outweigh it.", "The gradient at Pt is what is left of large parts that cancel.", "At Ca and Ge, a coarser mesh of k-points may change the gradient by up to a quarter, or by 0.04 × 10²¹ V/m² where it is small.", "Where the asymmetry is near 1, Vzz's sign and axis say little.", "The remaining notes are on the crystal's structure and ground state.", "Another structure of this formula, one from OQMD in space group C2/m, lies 62 meV per atom below the crystal."]}, "run_times": {"this_property": ["r²SCAN single point with electric field gradients (10 atoms, 1,944 k-points): 92 s on 4 vCPUs (Intel Xeon).", "r²SCAN single point with electric field gradients on a coarser k-mesh as a check (10 atoms, 882 k-points): 60 s on 4 vCPUs (Intel Xeon).", "r²SCAN single point (10 atoms, 432 k-points): 28 s on 4 vCPUs (Intel Xeon).", "Together these used 12 vCPU-minutes."]}}